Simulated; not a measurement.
{"series": "Wet etching of Sc(OH)F(H₂O)–NHSc(OH)₂(H₂O), with 3 further water molecules", "what_changes": "the etchant", "about": "These values are gathered from the members' own records, and the series may have further members that aren't given here. A pair of members is compared in the methods that have both. The methods disagree on it if two put it in opposite orders, each by more than any stated margin, and it's otherwise too close to tell if one is within that margin. Signs are counted likewise. A percentage is null where the mean size is within the margin. Agreement between methods doesn't show that they're right.", "quantities": [{"quantity": "the free-energy barrier at 25 °C, in kJ/mol, as the largest rise from the separate reactants, their complex or an intermediate", "methods_and_checks": ["Each cluster is a free molecule, whose name gives the bond that breaks after a dash, or as atoms 1 and 2 of its SMILES, and one step's rate isn't a film's etch rate. The functionals' values are def2-TZVPD single points by PySCF 2.15.1, in SMD water unless another continuum is named, on B3LYP-D4's structures, which a learned potential proposed, and with B3LYP-D4's vibrations. Any CCSD(T) is Psi4 1.11's DLPNO, with MP2's correction to the basis limit and ωB97M-V's solvation. The separate reactants are the cluster alone, and the etchant with its waters, each at 1 mol/L but for water, which is pure. Every method's barrier is along the path whose top is the lowest found by ωB97M-V, though it may start from a minimum beside that path, and every method's highest free energy is on that same path, which needn't be the lowest by the other methods. These calculations missed their check against measurements. ωB97M-V's barriers are 13 kJ/mol (17%) off on average for molecules in water, and order 49 of 53 clearly different pairs rightly, but its differences are about as far off as the measured ones are large. Against films' etch rates it's 27 kJ/mol (30%) off for Si, Ge and their compounds, and 44 (54%) too low for metals' oxides. It orders only 24 of 35 clear pairs of films rightly, and wrongly makes nitride faster than silica in dilute HF, and Ge slower than Si in H₂O₂.", "A metal starts with at most four neighbours here, fewer than it has in many solids, and so may react far more easily than its film. Its levels include its uptake of water, which is taken to be fast, so they aren't like for like with a nonmetal's. It can take up only the case's own few waters, which it shares with any second metal, so it may still have too few.", {"for": ["OH⁻", "H₃O⁺ (hydrolysis)"], "about": "Water's own path also runs in such a bath, so a barrier above water's doesn't mean that this etchant slows the step."}, {"for": ["HF with H₃O⁺", "HCl"], "about": "The etchant's parts start together, and the cost of bringing them together from a dilute bath is left out."}], "members": [{"member": "water", "note": "Hydrolysis. The cluster's form has NH₂(Sc)(Sc) and OH(Sc) in place of the named form's NH(Sc)(Sc) and OH₂(Sc), since none was found that is clearly lower by ωB97M-V.", "ωB97M-V": 61.5, "PBE0-D3(BJ)": 47.1, "r²SCAN-D4": 41.3, "LC-ωPBE-D3(BJ)": 56.4, "ωB97M-V in C-PCM": 67.6}, {"member": "OH⁻", "note": "Hydrolysis. The cluster's form has NH₂(Sc)(Sc) and OH(Sc) in place of the named form's NH(Sc)(Sc) and OH₂(Sc), since none was found that is clearly lower by ωB97M-V.", "ωB97M-V": 43.3, "PBE0-D3(BJ)": 48.6, "r²SCAN-D4": 42.6, "LC-ωPBE-D3(BJ)": 46.0, "ωB97M-V in C-PCM": 45.5}, {"member": "H₃O⁺ (hydrolysis)", "note": "Hydrolysis. The cluster's form has NH₂(Sc)(Sc) and OH(Sc) in place of the named form's NH(Sc)(Sc) and OH₂(Sc), since none was found that is clearly lower by ωB97M-V.", "ωB97M-V": 57.7, "PBE0-D3(BJ)": 50.2, "r²SCAN-D4": 49.8, "LC-ωPBE-D3(BJ)": 55.1, "ωB97M-V in C-PCM": 59.6}, {"member": "HF", "note": "Binding first. The cluster's form has NH₂(Sc)(Sc) and OH(Sc) in place of the named form's NH(Sc)(Sc) and OH₂(Sc), since none was found that is clearly lower by ωB97M-V.", "ωB97M-V": 41.9, "PBE0-D3(BJ)": 44.3, "r²SCAN-D4": 39.1, "LC-ωPBE-D3(BJ)": 42.7, "ωB97M-V in C-PCM": 37.7}, {"member": "F⁻", "note": "Binding first. The cluster's form has NH₂(Sc)(Sc) and OH(Sc) in place of the named form's NH(Sc)(Sc) and OH₂(Sc), since none was found that is clearly lower by ωB97M-V.", "ωB97M-V": 46.5, "PBE0-D3(BJ)": 51.2, "r²SCAN-D4": 45.4, "LC-ωPBE-D3(BJ)": 49.0, "ωB97M-V in C-PCM": 52.0}, {"member": "HF₂⁻", "note": "Binding first. The cluster's form has NH₂(Sc)(Sc) and OH(Sc) in place of the named form's NH(Sc)(Sc) and OH₂(Sc), since none was found that is clearly lower by ωB97M-V.", "ωB97M-V": 48.6, "PBE0-D3(BJ)": 50.1, "r²SCAN-D4": 38.6, "LC-ωPBE-D3(BJ)": 48.7, "ωB97M-V in C-PCM": 62.6}, {"member": "HF with H₃O⁺", "note": "Binding first. Its zero leaves out the coming together of HF and H₃O⁺ from a dilute bath, whose free energy is +21 kJ/mol by ωB97M-V at 1 mol/L, from three waters round each. The cluster's form has NH₂(Sc)(Sc) and OH(Sc) in place of the named form's NH(Sc)(Sc) and OH₂(Sc), since none was found that is clearly lower by ωB97M-V.", "ωB97M-V": 58.7, "PBE0-D3(BJ)": 46.9, "r²SCAN-D4": 43.0, "LC-ωPBE-D3(BJ)": 53.2, "ωB97M-V in C-PCM": 66.0}, {"member": "H₃PO₄", "note": "Binding first. The cluster's form has NH₂(Sc)(Sc) and OH(Sc) in place of the named form's NH(Sc)(Sc) and OH₂(Sc), since none was found that is clearly lower by ωB97M-V.", "ωB97M-V": 54.5, "PBE0-D3(BJ)": 50.6, "r²SCAN-D4": 46.9, "LC-ωPBE-D3(BJ)": 54.0, "ωB97M-V in C-PCM": 55.3}, {"member": "HCl", "note": "Binding first. Its zero leaves out the coming together of Cl⁻ and H₃O⁺ from a dilute bath, whose free energy is +22 kJ/mol by ωB97M-V at 1 mol/L, from three waters round each. The cluster's form has NH₂(Sc)(Sc) and OH(Sc) in place of the named form's NH(Sc)(Sc) and OH₂(Sc), since none was found that is clearly lower by ωB97M-V.", "ωB97M-V": 54.3, "PBE0-D3(BJ)": 47.2, "r²SCAN-D4": 44.6, "LC-ωPBE-D3(BJ)": 51.6, "ωB97M-V in C-PCM": 54.6}, {"member": "H₂O₂, keeping its O–O bond", "note": "Binding first. The cluster's form has NH₂(Sc)(Sc) and OH(Sc) in place of the named form's NH(Sc)(Sc) and OH₂(Sc), since none was found that is clearly lower by ωB97M-V.", "ωB97M-V": 54.7, "PBE0-D3(BJ)": 45.6, "r²SCAN-D4": 45.2, "ωB97M-V in C-PCM": 51.7}]}, {"quantity": "the path's highest free energy above the separate reactants at 25 °C, in kJ/mol", "methods_and_checks": ["Each cluster is a free molecule, whose name gives the bond that breaks after a dash, or as atoms 1 and 2 of its SMILES, and one step's rate isn't a film's etch rate. The functionals' values are def2-TZVPD single points by PySCF 2.15.1, in SMD water unless another continuum is named, on B3LYP-D4's structures, which a learned potential proposed, and with B3LYP-D4's vibrations. Any CCSD(T) is Psi4 1.11's DLPNO, with MP2's correction to the basis limit and ωB97M-V's solvation. The separate reactants are the cluster alone, and the etchant with its waters, each at 1 mol/L but for water, which is pure. Every method's barrier is along the path whose top is the lowest found by ωB97M-V, though it may start from a minimum beside that path, and every method's highest free energy is on that same path, which needn't be the lowest by the other methods. These calculations missed their check against measurements. ωB97M-V's barriers are 13 kJ/mol (17%) off on average for molecules in water, and order 49 of 53 clearly different pairs rightly, but its differences are about as far off as the measured ones are large. Against films' etch rates it's 27 kJ/mol (30%) off for Si, Ge and their compounds, and 44 (54%) too low for metals' oxides. It orders only 24 of 35 clear pairs of films rightly, and wrongly makes nitride faster than silica in dilute HF, and Ge slower than Si in H₂O₂.", "A metal starts with at most four neighbours here, fewer than it has in many solids, and so may react far more easily than its film. Its levels include its uptake of water, which is taken to be fast, so they aren't like for like with a nonmetal's. It can take up only the case's own few waters, which it shares with any second metal, so it may still have too few.", {"for": ["OH⁻", "H₃O⁺ (hydrolysis)"], "about": "Water's own path also runs in such a bath, so a barrier above water's doesn't mean that this etchant slows the step."}, {"for": ["HF with H₃O⁺", "HCl"], "about": "The etchant's parts start together, and the cost of bringing them together from a dilute bath is left out."}], "members": [{"member": "water", "ωB97M-V": -20.1, "PBE0-D3(BJ)": -5.4, "r²SCAN-D4": -32.1, "LC-ωPBE-D3(BJ)": -11.4, "ωB97M-V in C-PCM": -33.7}, {"member": "OH⁻", "ωB97M-V": -54.2, "PBE0-D3(BJ)": -26.2, "r²SCAN-D4": -50.3, "LC-ωPBE-D3(BJ)": -36.3, "ωB97M-V in C-PCM": -80.4}, {"member": "H₃O⁺ (hydrolysis)", "ωB97M-V": -75.5, "PBE0-D3(BJ)": -53.4, "r²SCAN-D4": -70.3, "LC-ωPBE-D3(BJ)": -64.0, "ωB97M-V in C-PCM": -101.4}, {"member": "HF", "ωB97M-V": -80.3, "PBE0-D3(BJ)": -53.6, "r²SCAN-D4": -74.7, "LC-ωPBE-D3(BJ)": -68.9, "ωB97M-V in C-PCM": -96.1}, {"member": "F⁻", "ωB97M-V": -35.6, "PBE0-D3(BJ)": -5.7, "r²SCAN-D4": -32.0, "LC-ωPBE-D3(BJ)": -14.7, "ωB97M-V in C-PCM": -59.3}, {"member": "HF₂⁻", "ωB97M-V": -46.3, "PBE0-D3(BJ)": -26.1, "r²SCAN-D4": -53.0, "LC-ωPBE-D3(BJ)": -32.1, "ωB97M-V in C-PCM": -74.2}, {"member": "HF with H₃O⁺", "ωB97M-V": -145.0, "PBE0-D3(BJ)": -118.6, "r²SCAN-D4": -131.8, "LC-ωPBE-D3(BJ)": -133.1, "ωB97M-V in C-PCM": -169.0}, {"member": "H₃PO₄", "ωB97M-V": -107.4, "PBE0-D3(BJ)": -92.3, "r²SCAN-D4": -107.5, "LC-ωPBE-D3(BJ)": -102.6, "ωB97M-V in C-PCM": -122.2}, {"member": "HCl", "ωB97M-V": -87.7, "PBE0-D3(BJ)": -63.0, "r²SCAN-D4": -79.3, "LC-ωPBE-D3(BJ)": -77.0, "ωB97M-V in C-PCM": -118.5}, {"member": "H₂O₂, keeping its O–O bond", "ωB97M-V": -41.3, "LC-ωPBE-D3(BJ)": -32.2, "ωB97M-V in C-PCM": -63.5}]}, {"quantity": "the free energy of the whole reaction with the neutral reagent, between separate molecules with no explicit water at 25 °C, in kJ/mol", "methods_and_checks": ["Each cluster is a free molecule, whose name gives the bond that breaks after a dash, or as atoms 1 and 2 of its SMILES, and one step's rate isn't a film's etch rate. The functionals' values are def2-TZVPD single points by PySCF 2.15.1, in SMD water unless another continuum is named, on B3LYP-D4's structures, which a learned potential proposed, and with B3LYP-D4's vibrations. Any CCSD(T) is Psi4 1.11's DLPNO, with MP2's correction to the basis limit and ωB97M-V's solvation. The separate reactants are the cluster alone, and the etchant with its waters, each at 1 mol/L but for water, which is pure.", "Against eight measured equilibria, ωB97M-V's net reactions are 28 kJ/mol (109%) too favourable for the four in which HF replaces a borate's OH, and 6 (47%) off on average for the rest.", {"for": ["HF"], "about": "Against the NBS tables (Wagman et al., J. Phys. Chem. Ref. Data 11, Suppl. 2, 1982), ωB97M-V in SMD hydrates a lone HF 14 kJ/mol (43%) too weakly, and a water 4 kJ/mol (16%) too strongly, which by itself makes the side with HF too high."}], "members": [{"member": "water", "note": "The form of [OH][Sc]([OH])(<-[OH2])[NH][Sc]([OH])(<-[OH2])[F] that is used has NH₂(Sc)(Sc) and OH(Sc) in place of the named form's NH(Sc)(Sc) and OH₂(Sc), since none was found that is clearly lower by ωB97M-V. The form of [NH2][Sc]([OH])([OH])<-[OH2] that is used has NH₃(Sc) and OH(Sc) in place of the named form's NH₂(Sc) and OH₂(Sc), since none was found that is clearly lower by ωB97M-V.", "ωB97M-V": -49.1, "PBE0-D3(BJ)": -41.5, "r²SCAN-D4": -46.7, "LC-ωPBE-D3(BJ)": -46.0, "CCSD(T)": -46.9, "ωB97M-V in C-PCM": -46.1}, {"member": "HF", "note": "The form of [OH][Sc]([OH])(<-[OH2])[NH][Sc]([OH])(<-[OH2])[F] that is used has NH₂(Sc)(Sc) and OH(Sc) in place of the named form's NH(Sc)(Sc) and OH₂(Sc), since none was found that is clearly lower by ωB97M-V. The form of [NH2][Sc]([OH])([OH])<-[OH2] that is used has NH₃(Sc) and OH(Sc) in place of the named form's NH₂(Sc) and OH₂(Sc), since none was found that is clearly lower by ωB97M-V.", "ωB97M-V": -117.8, "PBE0-D3(BJ)": -109.8, "r²SCAN-D4": -116.9, "LC-ωPBE-D3(BJ)": -118.2, "CCSD(T)": -114.5, "ωB97M-V in C-PCM": -110.2}, {"member": "H₃PO₄", "note": "The form of [OH][Sc]([OH])(<-[OH2])[NH][Sc]([OH])(<-[OH2])[F] that is used has NH₂(Sc)(Sc) and OH(Sc) in place of the named form's NH(Sc)(Sc) and OH₂(Sc), since none was found that is clearly lower by ωB97M-V. The form of [NH2][Sc]([OH])([OH])<-[OH2] that is used has NH₃(Sc) and OH(Sc) in place of the named form's NH₂(Sc) and OH₂(Sc), since none was found that is clearly lower by ωB97M-V.", "ωB97M-V": -99.8, "PBE0-D3(BJ)": -96.3, "r²SCAN-D4": -98.4, "LC-ωPBE-D3(BJ)": -101.6, "CCSD(T)": -101.3, "ωB97M-V in C-PCM": -85.4}, {"member": "HCl", "note": "The form of [OH][Sc]([OH])(<-[OH2])[NH][Sc]([OH])(<-[OH2])[F] that is used has NH₂(Sc)(Sc) and OH(Sc) in place of the named form's NH(Sc)(Sc) and OH₂(Sc), since none was found that is clearly lower by ωB97M-V. The form of [NH2][Sc]([OH])([OH])<-[OH2] that is used has NH₃(Sc) and OH(Sc) in place of the named form's NH₂(Sc) and OH₂(Sc), since none was found that is clearly lower by ωB97M-V.", "ωB97M-V": -113.4, "PBE0-D3(BJ)": -109.1, "r²SCAN-D4": -112.1, "LC-ωPBE-D3(BJ)": -109.3, "CCSD(T)": -114.2, "ωB97M-V in C-PCM": -107.0}, {"member": "H₂O₂, keeping its O–O bond", "note": "The form of [OH][Sc]([OH])(<-[OH2])[NH][Sc]([OH])(<-[OH2])[F] that is used has NH₂(Sc)(Sc) and OH(Sc) in place of the named form's NH(Sc)(Sc) and OH₂(Sc), since none was found that is clearly lower by ωB97M-V. The form of [NH2][Sc]([OH])([OH])<-[OH2] that is used has NH₃(Sc) and OH(Sc) in place of the named form's NH₂(Sc) and OH₂(Sc), since none was found that is clearly lower by ωB97M-V.", "ωB97M-V": -64.2, "PBE0-D3(BJ)": -55.6, "r²SCAN-D4": -68.7, "LC-ωPBE-D3(BJ)": -57.8, "CCSD(T)": -65.4, "ωB97M-V in C-PCM": -62.6}], "agreement": {"margin": 4.0, "all methods": {"on_each_member's_sign": {"agree": 5, "disagree": 0}, "on_each_pair's_order": {"agree": 9, "disagree": 0, "too_close_to_tell": 1}}, "PBE0-D3(BJ) against ωB97M-V": {"on_each_member's_sign": {"agree": 5, "disagree": 0}, "on_each_pair's_order": {"agree": 9, "disagree": 0, "too_close_to_tell": 1}, "mean_difference": 6.4, "mean_absolute_difference_as_percent_of_the_mean_size": 7.2, "mean_absolute_difference_in_changes_between_members_as_percent_of_their_mean_size": 7.4}, "r²SCAN-D4 against ωB97M-V": {"on_each_member's_sign": {"agree": 5, "disagree": 0}, "on_each_pair's_order": {"agree": 10, "disagree": 0}, "mean_difference": 0.3, "mean_absolute_difference_as_percent_of_the_mean_size": 2.4, "mean_absolute_difference_in_changes_between_members_as_percent_of_their_mean_size": 7.7}, "LC-ωPBE-D3(BJ) against ωB97M-V": {"on_each_member's_sign": {"agree": 5, "disagree": 0}, "on_each_pair's_order": {"agree": 10, "disagree": 0}, "mean_difference": 2.28, "mean_absolute_difference_as_percent_of_the_mean_size": 3.6, "mean_absolute_difference_in_changes_between_members_as_percent_of_their_mean_size": 11.2}, "CCSD(T) against ωB97M-V": {"on_each_member's_sign": {"agree": 5, "disagree": 0}, "on_each_pair's_order": {"agree": 9, "disagree": 0, "too_close_to_tell": 1}, "mean_difference": 0.4, "mean_absolute_difference_as_percent_of_the_mean_size": 2.0, "mean_absolute_difference_in_changes_between_members_as_percent_of_their_mean_size": 7.0}, "ωB97M-V in C-PCM against ωB97M-V": {"on_each_member's_sign": {"agree": 5, "disagree": 0}, "on_each_pair's_order": {"agree": 9, "disagree": 0, "too_close_to_tell": 1}, "mean_difference": 6.6, "mean_absolute_difference_as_percent_of_the_mean_size": 7.4, "mean_absolute_difference_in_changes_between_members_as_percent_of_their_mean_size": 16.2}}}]}